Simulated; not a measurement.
{"formula": "La2Rh3PdGa4", "space_group": "P-4m2", "property": "relaxed structure and formation energy", "method": {"name": "r²SCAN", "program": "dft", "known_error": "On alloys and other crystals with few anions or none in our tests, it missed measured formation enthalpies by 0.05 eV per atom and volumes by 1.5% on average. Its competing phases and elements may have used any of our builds. Put on one zero, their energies agreed within 0.13 meV per atom in nine of ten, but about one magnetic run in fifty ended in another state."}, "notes": ["A learned potential took the relaxation's first steps, and DFT finished it. No distortion of lower symmetry was looked for, except any that an order of spins or orbitals brings, so the crystal may be unstable against one.", "The hull is built from a list of measured and predicted phases of these elements, in the same method. Most of those were relaxed by a learned potential and then loosely by DFT, which in a few left the potential's cell as it was.", "In our tests the cohesive energies of 22 transition metals missed by 0.4 eV per atom on average, and a compound carries its elements' errors in proportion.", "The states at the Fermi level are averaged over about 0.1 eV.", "A label such as Rh1 counts that element's sites, in the structure's order.", "Our list of phases has no other structure of this formula, so none was compared."], "values": {"formation_energy_eV_per_atom": -0.87, "energy_above_hull_meV_per_atom": 29, "cohesive_energy_eV_per_atom": 4.83, "band_gap_eV": 0.0, "states_at_fermi_level_per_eV_per_atom": 0.55, "unenhanced_sommerfeld_coefficient_mJ_per_K2_per_mol_of_atoms": 1.29, "density_g_per_cm3": 8.52, "volume_Å3_per_atom": 18.95, "magnetic_order": "none", "dimensions_of_bonding": 3, "is_polar": false, "nearest_neighbours_Å": {"Pd–Ga": 2.51, "Rh–Ga": 2.51, "La–Rh": 3.28}, "neighbours": {"La": "6 Rh (4 at 3.28 and 2 at 3.35 Å), 8 Ga (4 at 3.29 and 4 at 3.35 Å) and 2 Pd at 3.35 Å", "Rh1": "4 Ga at 2.51 Å, 4 Pd at 3.04 Å and 4 La at 3.35 Å [distorted cuboctahedron]", "Rh2": "5 Ga (1 at 2.51 and 4 at 2.52 Å) and 4 La at 3.28 Å", "Pd": "4 Ga at 2.51 Å, 4 Rh at 3.04 Å and 4 La at 3.35 Å [distorted cuboctahedron]", "Ga1 and Ga2": "4 Rh at 2.52 Å, 4 Ga at 3.04 Å and 4 La at 3.35 Å", "Ga3": "3 Rh at 2.51 Å, 2 Pd at 2.51 Å and 4 La at 3.29 Å"}, "lowest_mixture_of_other_formulas": [{"formula": "LaRh2Ga2", "space_group": "I4/mmm", "share_of_atoms": 0.5, "formation_energy_eV_per_atom": -0.9, "structure_is_from": "OQMD"}, {"formula": "LaRhPdGa2", "space_group": "P4/nmm", "share_of_atoms": 0.5, "formation_energy_eV_per_atom": -0.897, "structure_is_from": "OQMD"}], "energy_above_that_mixture_meV_per_atom": 29}, "structure": {"cell": {"a": 4.293, "c": 10.281}, "sites": [["La", "2g", 0, 0.5, 0.2502], ["Rh", "1a", 0, 0, 0], ["Rh", "2g", 0, 0.5, 0.6291], ["Pd", "1b", 0.5, 0.5, 0], ["Ga", "1c", 0.5, 0.5, 0.5], ["Ga", "1d", 0, 0, 0.5], ["Ga", "2g", 0, 0.5, 0.8732]], "relaxed_in": "r²SCAN", "before_relaxation": {"source": "a calculated one from the Alexandria database", "space_group": "P-4m2", "cell": {"a": 4.324, "c": 10.333}, "sites": [["La", "2g", 0, 0.5, 0.2479], ["Rh", "1a", 0, 0, 0], ["Rh", "2g", 0, 0.5, 0.6289], ["Pd", "1b", 0.5, 0.5, 0], ["Ga", "1c", 0.5, 0.5, 0.5], ["Ga", "1d", 0, 0, 0.5], ["Ga", "2g", 0, 0.5, 0.8716]]}}, "notes_on_the_results": {"notes": ["The formation energy is relative to double hcp La, fcc Rh, fcc Pd (ferromagnetic in r²SCAN, unlike the real metal; the moments lower that metal by about 10 meV per Pd atom) and α-Ga.", "No lower state came from starting with parallel or opposed spins."]}, "run_times": {"relaxation_and_ground_state": ["The learned potential PET-MAD, first guess at the structure, which DFT may not use (10 atoms): 11 s on 4 vCPUs (AMD EPYC).", "r²SCAN single point, 8 runs (10 atoms): from 13 s (192 k-points, light settings) to 35 s (192 k-points, spin-polarised, light settings) on 4 vCPUs (AMD EPYC), summing to 2.9 min.", "r²SCAN single point, 4 runs (20 atoms, spin-polarised, light settings): from 17 s (98 k-points) to 24 s (96 k-points) on 16 vCPUs (AMD EPYC), summing to 82 s.", "r²SCAN relaxation (10 atoms, 196 k-points, 5 steps): 33 s on 4 vCPUs (AMD EPYC).", "r²SCAN relaxation (10 atoms, 486 k-points, 4 steps): 19 s on 16 vCPUs (AMD EPYC).", "r²SCAN single point with band energies (10 atoms, 256 k-points, bands at 126 k-points): 16 s on 16 vCPUs (AMD EPYC).", "Together these used 46 vCPU-minutes."]}}